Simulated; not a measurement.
{"formula": "CoPd5Se12", "space_group": "C2/m", "property": "electric field gradients and quadrupole couplings", "method": {"name": "r²SCAN+rVV10", "program": "dft", "known_error": "In our tests on 74 crystals, 83 quadrupole couplings of various elements lay typically 10% from the measured ones, and within 25% four times in five, though small ones can be far off."}, "notes": ["The gradients are for atoms at rest. Vzz is the tensor's principal value of largest size. A coupling is the size of eQVzz/h, for the isotope's tabulated quadrupole moment Q (Stone, IAEA, INDC(NDS)-0833, 2021). A site's number counts its element's sites in the structure's order."], "caution": "Some of these results are doubtful; see the notes after them.", "structure": {"cell": {"a": 6.374, "b": 11.039, "c": 10.686, "beta": 101.41}, "sites": [["Co", "2a", 0, 0, 0], ["Pd", "2d", 0, 0.5, 0.5], ["Pd", "4g", 0, 0.3334, 0], ["Pd", "4h", 0, 0.1663, 0.5], ["Se", "4i", 0.209, 0, 0.6276], ["Se", "4i", 0.3571, 0, 0.1192], ["Se", "8j", 0.1193, 0.1587, 0.8808], ["Se", "8j", 0.2087, 0.3333, 0.6267]], "relaxed_in": "r²SCAN+rVV10", "starting_structure": "a calculated one from the Alexandria database"}, "values": {"sites": {"Co": {"Vzz_1e21_V_per_m2": 1.96, "asymmetry": 0.02, "Vzz_axis": "at 58° to its shortest bond (to Se)", "isotope": "59Co", "quadrupole_coupling_size_MHz": 19.9, "highest_NQR_line_MHz": 4.27}, "Pd1": {"Vzz_1e21_V_per_m2": null}, "Pd2": {"Vzz_1e21_V_per_m2": null}, "Pd3": {"Vzz_1e21_V_per_m2": null}, "Se1": {"Vzz_1e21_V_per_m2": 3.4, "asymmetry": 0.13}, "Se2": {"Vzz_1e21_V_per_m2": -11.3, "asymmetry": 0.42}, "Se3": {"Vzz_1e21_V_per_m2": -11.1, "asymmetry": 0.42}, "Se4": {"Vzz_1e21_V_per_m2": 2.81, "asymmetry": 0.11}}}, "ground_state": {"method": "r²SCAN+rVV10", "program": "dft", "energy_above_hull_meV_per_atom": 21, "magnetic_order": "none"}, "notes_on_the_results": {"notes": ["In 10²¹ V/m², Vzz comes out as +3.18 (asymmetry 0.05) at Pd1, +2.62 (asymmetry 0.02) at Pd2 and +3.18 (asymmetry 0.01) at Pd3. That isn't given as a value, since it's what is left of large parts that cancel, on which our codes have disagreed.", "By Löwdin's projections, Co's d orbitals hold 7.81 electrons, and dxy + dx²−y² − (dxz + dyz)/2 − dz² is −0.01, with z along the axis of Vzz. These counts move charge from anions to cations, so they compare only between sites with like neighbours, and to about 0.03 electron. A positive imbalance makes Vzz more positive, but uneven p orbitals, which aren't counted, often outweigh it.", "At Se1, Se2, Se3 and Se4, a coarser mesh of k-points may change the gradient by up to a quarter, or by 0.04 × 10²¹ V/m² where it is small."]}, "run_times": {"this_property": ["r²SCAN+rVV10 single point with electric field gradients, 2 runs (18 atoms): 35 s (288 k-points) and 63 s (540 k-points) on 16 vCPUs (Intel Xeon).", "r²SCAN+rVV10 single point (18 atoms, 288 k-points): 88 s on 16 vCPUs (Intel Xeon).", "Together these used 50 vCPU-minutes."]}}